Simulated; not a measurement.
{"formula": "ScTi6Ge4", "space_group": "R-3m", "property": "electric field gradients and quadrupole couplings", "method": {"name": "r²SCAN", "program": "dft", "known_error": "In our tests on 74 crystals, none a known magnet or with a U, 83 quadrupole couplings lay typically 10% from the measured ones, but small ones can be far off, and in four salts with nearly degenerate d orbitals Fe's Mössbauer splittings were mostly 1.6 to 3 times too large."}, "notes": ["The gradients are for atoms at rest. Vzz is the tensor's principal value of largest size. A coupling is the size of eQVzz/h, for the isotope's tabulated quadrupole moment Q (Stone, IAEA, INDC(NDS)-0833, 2021). A site's number counts its element's sites in the structure's order.", "The gradients are those of the magnetic state, whose order, uneven filling of the orbitals or slight distortion can give a site a gradient or an asymmetry that the structure's symmetry forbids. Where it makes a site's atoms differ, the largest is given. An NQR line leaves out the hyperfine field of that order, which would split it.", "The remaining notes are on the crystal's structure and ground state.", "r²SCAN can give a metal moments that are too large, or that the real one lacks, and can choose the wrong order."], "caution": "Some of these results are doubtful; see the notes after them.", "structure": {"cell": {"a": 5.546, "c": 20.984}, "sites": [["Sc", "3a", 0, 0, 0], ["Ti", "18h", 0.1649, 0.8351, 0.4361], ["Ge", "6c", 0, 0, 0.1267], ["Ge", "6c", 0, 0, 0.3328]], "relaxed_in": "r²SCAN", "starting_structure": "a calculated one from the Open Quantum Materials Database"}, "values": {"sites": {"Sc": {"Vzz_1e21_V_per_m2": -3.66, "asymmetry": 0.0, "Vzz_axis": "along c (towards a neighbouring Ge)", "isotope": "45Sc", "quadrupole_coupling_size_MHz": 19.5, "highest_NQR_line_MHz": 4.17}, "Ti": {"Vzz_1e21_V_per_m2": -3.78, "asymmetry": 0.37, "isotope": "49Ti", "quadrupole_coupling_size_MHz": 22.6, "highest_NQR_line_MHz": 4.77}, "Ge1": {"Vzz_1e21_V_per_m2": -3.89, "asymmetry": 0.0, "isotope": "73Ge", "quadrupole_coupling_size_MHz": 18.4, "highest_NQR_line_MHz": 3.07}, "Ge2": {"Vzz_1e21_V_per_m2": -13.3, "asymmetry": 0.0, "isotope": "73Ge", "quadrupole_coupling_size_MHz": 63.2, "highest_NQR_line_MHz": 10.5}}}, "ground_state": {"method": "r²SCAN", "program": "dft", "energy_above_hull_meV_per_atom": 122, "magnetic_order": "ferromagnetic", "kind_of_order_is_decided_in_this_method": false}, "notes_on_the_results": {"notes": ["At Ti, Ge1 and Ge2, a coarser mesh of k-points may change the gradient by up to a quarter, or by 0.04 × 10²¹ V/m² where it is small.", "The remaining notes are on the crystal's structure and ground state.", "The magnetic order is undecided, since the lowest states are too close to rank with confidence."]}, "run_times": {"this_property": ["r²SCAN single point with electric field gradients, 2 runs (11 atoms, spin-polarised): 36 s (675 k-points) and 85 s (1,323 k-points) on 16 vCPUs (Intel Xeon)."]}}